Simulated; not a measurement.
{"formula": "La2Sn", "space_group": "I4/mmm", "property": "orbital make-up of the electronic states", "method": {"name": "r²SCAN, with Löwdin's projections of the states", "program": "our DFT code", "known_error": "In our tests on 61 crystals, our DFT code and VASP agreed within 0.05 eV on a centre and 1 point on a share nine times in ten, but another choice of orbitals often changes a share by 10 to 60% of itself, and typically moves a centre by 0.1 eV, or by 0.3 for an early metal's d and 0.7 for a metal's p."}, "notes": ["Our DFT code projects the states on free atoms' orbitals, made orthogonal by Löwdin's method, and our own script averages over energy, so counts and shares are approximate.", "A shell's centre is the mean energy of the middle 80% of its filled states, over all its element's atoms, and its marks are the means around their 10% and 90% points. Its count includes its share of the bonds, so a formally empty shell has one too.", "Energies are from the Fermi level, and states are counted down to −12 eV, or −17 for La 5d, Sn 5s and Sn 5p. A shell may have gaps between its marks, so its centre is a mean and needn't be a level. Weight in a distant band can pull a mark far out, and the centre too.", "Densities of states are of both spins, and are converged to about 5%, except beside narrow peaks and in dips. Those at the Fermi level are averaged over about 0.1 eV, so beside a steep edge they take in its tail.", "The rest of the states lies in shells that aren't named, such as most elements' outer s, or in no orbital, as between the atoms. Most metals' empty p shells aren't projected on, so their neighbours' counts and shares take in part of that weight.", "The d shell of La is wide enough to take in part of the neighbours' states, so its weight in the filled states and at the Fermi level can be too high.", "The f shell of La is empty in the free atom, so its count is mixed in from other states, and its weight in the filled states and at the Fermi level depends much on the projection.", "These states are calculated without spin–orbit coupling, which would split Sn 5p.", "The remaining notes are on the crystal's structure and ground state.", "r²SCAN can give a metal moments that are too large, or that the real one lacks, and can choose the wrong order."], "caution": "The crystal's structure or ground state is in some doubt; see the notes after the results.", "structure": {"cell": {"a": 4.313, "c": 10.318}, "sites": [["La", "4e", 0, 0, 0.3495], ["Sn", "2a", 0, 0, 0]], "relaxed_in": "r²SCAN", "starting_structure": "a calculated one from the Alexandria database"}, "values": {"filled_shells": {"La 5d": {"electrons_per_atom": 2.3, "centre_eV": -1.48, "lower_mark_eV": -4.6, "upper_mark_eV": -0.4}, "La 4f": {"electrons_per_atom": 0.1, "centre_eV": -1.04, "lower_mark_eV": -2.9, "upper_mark_eV": -0.3}, "Sn 5s": {"electrons_per_atom": 1.3, "centre_eV": -7.03, "lower_mark_eV": -7.4, "upper_mark_eV": -6.6}, "Sn 5p": {"electrons_per_atom": 2.8, "centre_eV": -1.81, "lower_mark_eV": -2.7, "upper_mark_eV": -0.7}}, "states_at_the_fermi_level_per_eV_per_atom": 0.45, "mean_states_per_eV_per_atom_in_ranges_from_the_fermi_level": {"−1.5 to 0 eV": 0.81, "−0.3 to 0 eV": 0.56, "0 to 0.3 eV": 0.71, "0 to 1.5 eV": 1.28}, "shares_at_the_fermi_level_percent": {"La 5d": 70, "Sn 5p": 11, "La 4f": 8, "Sn 5s": 1, "the rest": 10}, "states_at_the_fermi_level_per_eV_per_atom_of_its_element": {"La 5d": 0.48, "La 4f": 0.054, "Sn 5s": 0.014, "Sn 5p": 0.14}}, "ground_state": {"method": "r²SCAN", "program": "our DFT code", "energy_above_hull_meV_per_atom": 47, "magnetic_order": "antiferromagnetic"}, "notes_on_the_results": {"notes": ["Within 1.5 eV of the Fermi level the density of states, per eV and atom and averaged over about 0.1 eV, is highest (3.04) at the upper end of that range. Within 1.5 eV of the Fermi level it is lowest (0.42) at −0.05 eV.", "The remaining notes are on the crystal's structure and ground state.", "Another structure of this formula, one from Alexandria in space group Pnma, lies 46 meV per atom below the crystal.", "In its magnetic order, a distortion strains the crystal by up to 0.4%, which is averaged out in the structure that is given."]}, "run_times": {"this_property": ["Our DFT code, r²SCAN single point with density of states, 2 runs (6 atoms, 9×9×9 k-mesh, 17×17×17 k-mesh for the density of states, spin-polarised): 1.7 to 3.6 min each on 16 vCPUs."]}}